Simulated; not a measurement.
{"formula": "CsSbClF3", "space_group": "I-42m", "property": "relaxed structure and formation energy", "method": {"name": "r²SCAN", "program": "dft", "known_error": "On oxides and halides in our tests, it missed measured formation enthalpies by 0.07 eV per atom and volumes by 1% on average. Its competing phases and elements may have used any of our builds. Put on one zero, their energies agreed within 0.13 meV per atom in nine of ten, but about one magnetic run in fifty ended in another state."}, "notes": ["A learned potential took the relaxation's first steps, and DFT finished it. No distortion of lower symmetry was looked for, except any that an order of spins or orbitals brings, so the crystal may be unstable against one.", "The values with spin–orbit coupling rest on a further run, with no atom moved. All the others leave it out.", "The hull is built from a list of measured and predicted phases of these elements, in the same method. Most of those were relaxed by a learned potential and then loosely by DFT, which in a few left the potential's cell as it was.", "A label such as Cs1 counts that element's sites, in the structure's order.", "The formation energy is relative to bcc Cs, rhombohedral Sb, Cl₂ molecules and F₂ molecules.", "Our list of phases has no other structure of this formula, so none was compared.", "The gap of a halide in r²SCAN is typically 25 to 35% too narrow, by our tests.", "With spin–orbit coupling a gap in r²SCAN is usually too narrow, so it needn't be nearer the real one than the gap without."], "structure": {"cell": {"a": 9.898, "c": 11.705}, "sites": [["Cs", "4d", 0, 0.5, 0.25], ["Cs", "4e", 0, 0, 0.1964], ["Sb", "8i", 0.2105, 0.2105, 0.459], ["Cl", "8f", 0.2912, 0, 0], ["F", "8i", 0.2209, 0.2209, 0.8148], ["F", "16j", 0.0316, 0.2243, 0.3829]], "relaxed_in": "r²SCAN", "before_relaxation": {"source": "a measured one from the Crystallography Open Database", "space_group": "I-42m", "cell": {"a": 9.92, "c": 11.606}, "sites": [["Cs", "4d", 0, 0.5, 0.25], ["Cs", "4e", 0, 0, 0.192], ["Sb", "8i", 0.2047, 0.2047, 0.4577], ["Cl", "8f", 0.288, 0, 0], ["F", "8i", 0.223, 0.223, 0.813], ["F", "16j", 0.03, 0.223, 0.383]]}}, "values": {"formation_energy_eV_per_atom": -2.459, "energy_above_hull_meV_per_atom": 0, "cohesive_energy_eV_per_atom": 3.65, "band_gap_eV": 4.1, "gap_is_direct": false, "least_direct_gap_eV": 4.13, "density_g_per_cm3": 4.02, "volume_Å3_per_atom": 23.89, "magnetic_order": "none", "formation_energy_with_spin_orbit_eV_per_atom": -2.451, "band_gap_with_spin_orbit_eV": 3.96, "least_direct_gap_with_spin_orbit_eV": 3.96, "dimensions_of_bonding": 3, "is_polar": false, "nearest_neighbours_Å": {"Sb–F": 1.94, "Sb–Cl": 2.91, "Cs–F": 3.1}, "neighbours": {"Cs1": "8 F (4 at 3.16 and 4 at 3.60 Å) and 4 Cl at 3.58 Å", "Cs2": "6 F (2 at 3.10 and 4 at 3.13 Å) and 4 Cl at 3.69 Å", "Sb": "3 F (1 at 1.94 and 2 at 1.99 Å) and 2 Cl at 2.91 Å", "Cl": "2 Sb at 2.91 Å (179° apart) and 4 Cs (2 at 3.58 and 2 at 3.69 Å)", "F1": "1 Sb at 1.94 Å and 3 Cs (1 at 3.10 and 2 at 3.60 Å)", "F2": "1 Sb at 1.99 Å and 2 Cs at 3.13 and 3.16 Å"}, "lowest_mixture_of_other_formulas": [{"formula": "CsSb2F7", "space_group": "C2/c", "share_of_atoms": 0.556, "formation_energy_eV_per_atom": -2.66, "structure_is_from": "the Materials Project"}, {"formula": "Cs2SbCl3F2", "space_group": "P-1", "share_of_atoms": 0.444, "formation_energy_eV_per_atom": -2.198, "structure_is_by_analogy": true}], "energy_above_that_mixture_meV_per_atom": -4}, "measured": ["Measured at an unlisted temperature: a = 9.920 Å and c = 11.606 Å (Ducourant et al., Journal of Fluorine Chemistry 11, 149, 1978; COD 1529824). The relaxed volume is 0.4% larger. In the measured cell, the relaxed fractional coordinates put every atom within 0.09 Å of its measured place.", "Measured: density 3.98 g/cm³ (single crystal).", "Measured: volume 23.79 Å³/atom (diffraction)."], "notes_on_the_results": {"notes": ["Through its 2 Cl and 3 F, Sb shares corners with 2 Sb (Sb–Cl–Sb 179°). That count leaves out Cs.", "The relaxed crystal is itself among the listed phases, one from the Materials Project, and the Materials Project or the COD lists a sample in its space group.", "No moments survive from a start with parallel spins.", "The band gap is indirect, from Γ to a point near k = (0.73, 0, 0.07). The least direct gap lies at the zone-boundary point k = (0, 0, 1). Here k is in the reciprocal axes of the conventional cell."]}, "run_times": {"relaxation_and_ground_state": ["r²SCAN single point, 3 runs (24 atoms): from 15 s (16 k-points) to 33 s (4×4×4 k-mesh) on 4 vCPUs (AMD EPYC), summing to 75 s.", "r²SCAN relaxation (24 atoms, 16 k-points, 7 steps): 30 s on 4 vCPUs (AMD EPYC).", "r²SCAN single point with band energies, 2 runs (24 atoms, 16 k-points): 16 s (bands at 18 k-points) and 25 s (bands at 38 k-points) on 16 vCPUs (AMD EPYC).", "r²SCAN+SOC single point with band energies, 2 runs (24 atoms, 16 k-points): 30 s (bands at 10 k-points) and 31 s (with a search for the band edges over many further k-points) on 16 vCPUs (AMD EPYC).", "Together these used 34 vCPU-minutes."]}}